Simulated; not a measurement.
{"formula": "Cu2InBS4", "space_group": "I-4", "property": "spin–orbit splittings at the band edges", "method": {"name": "r²SCAN with spin–orbit coupling", "program": "dft", "known_error": "In our tests on 11 semiconductors with no atom heavier than tellurium, r²SCAN's split-off energies were typically 5% under the measured ones (in Carrier and Wei, arXiv:cond-mat/0403409), while its gaps are usually too narrow, and its spin splittings have had only one test against measurement (Sakano et al., arXiv:1205.3005)."}, "notes": ["The bands, and so the gap, were made self-consistent with spin–orbit coupling, with no atom moved.", "Coordinates of k are in the reciprocal axes of the conventional cell.", "The remaining notes are on the crystal's structure and ground state.", "r²SCAN puts Cu's and Ag's filled d levels too high, so such a compound's gap is typically 0.6 to 1.1 eV too narrow, and can close."], "structure": {"cell": {"a": 5.22, "c": 10.254}, "sites": [["Cu", "2a", 0, 0, 0], ["Cu", "2c", 0, 0.5, 0.25], ["In", "2b", 0, 0, 0.5], ["B", "2d", 0, 0.5, 0.75], ["S", "8g", 0.2026, 0.2654, 0.8565]], "relaxed_in": "r²SCAN", "starting_structure": "a calculated one, made by putting other elements into a structure from the Materials Project or the Crystallography Open Database and relaxing it with the learned potential PET-OMat"}, "values": {"r²SCAN_gap_without_the_coupling_eV": 1.56, "r²SCAN_gap_with_the_coupling_eV": 1.54, "valence_top_at": "near k = (0.02, 0.55, 0)", "conduction_bottom_at": "Γ", "valence_spin_splitting_meV": 32, "conduction_spin_splitting_meV": 0, "conduction_spin_splitting_coefficient_α_eV_Å": "under 0.05"}, "ground_state": {"method": "r²SCAN", "program": "dft", "energy_above_hull_meV_per_atom": 27, "magnetic_order": "none"}, "notes_on_the_results": {"notes": ["Without the coupling, neither edge is a threefold level that lies clear of the other bands, so no split-off energy is given.", "Spins at the valence edge: the band's two branches lie 32 meV apart. The edge is a valley away from the k-points at which time reversal makes them meet, so it has no Rashba coefficient. Of such points the band comes nearest to the edge at Γ, 22 meV lower, near which its branches part by 2αk, with α of 0.31 eV Å across [0 0 1] and next to nothing along it.", "Spins at the conduction edge: the band's two branches lie within 1 meV of each other. Near Γ they have no splitting that is linear in k, or one with a coefficient under 0.05 eV Å."]}, "run_times": {"this_property": ["r²SCAN+SOC single point with band energies (8 atoms, 75 k-points, with a search for the band edges): 91 s on 16 vCPUs (Intel Xeon)."]}}